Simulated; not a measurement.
{"formula": "NiRuZnGe", "space_group": "F-43m", "property": "band gap", "method": {"name": "HSE06, without phonons or spin–orbit coupling", "program": "dft", "known_error": "In our tests HSE06 closed several narrow gaps, of up to 0.3 eV, and an optical one of 0.75 eV. A zero can also be false where the real crystal has a lower symmetry."}, "structure": {"cell": {"a": 5.871}, "sites": [["Ni", "4a", 0, 0, 0], ["Ru", "4b", 0.5, 0.5, 0.5], ["Zn", "4c", 0.25, 0.25, 0.25], ["Ge", "4d", 0.75, 0.75, 0.75]], "relaxed_in": "r²SCAN", "starting_structure": "a calculated one from the Open Quantum Materials Database"}, "values": {"band_gap_eV": 0.0}, "ground_state": {"method": "r²SCAN", "program": "dft", "energy_above_hull_meV_per_atom": 89, "band_gap_eV": 0.0, "magnetic_order": "none"}, "run_times": {"this_property": ["HSE06 single point with band energies (4 atoms, 7×7×7 k-mesh, bands at 5 k-points): 9 s on 16 vCPUs (AMD EPYC)."]}}